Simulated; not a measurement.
{"formula": "YTiO3", "space_group": "Pnma", "property": "relaxed structure and ground state", "method": {"name": "vdW-DF3-opt2", "program": "VASP 6.6.1", "in_general": "The crystal is relaxed with density functional theory in VASP, a plane-wave PAW code, using vdW-DF3-opt2, a nonlocal van der Waals functional, with spin. DFT starts from a learned potential's guess (PET-MAD or PET-OMat) where that lies near the starting structure, and from the starting structure too where the guess goes far. A few collinear magnetic orders are tried wherever a moment survives, and the relaxation keeps the starting symmetry unless such an order lowers it. All this is at 0 K, for perfectly ordered crystals, without zero-point energy, spin–orbit coupling or a Hubbard U. VASP gives the energies, forces and stresses, and our own optimiser moves the atoms and the cell, with the stress corrected for the finite cutoff.", "caveats": ["The ground state's runs didn't search the filling of the open d or f shell, so a state of lower energy, perhaps with a gap, may have been missed."]}, "caution": "Some of these results are doubtful; see the notes after them.", "values": {"volume_Å3_per_atom": 11.44, "density_g_per_cm3": 5.37, "formation_energy_eV_per_atom": -3.466, "band_gap_eV": 0.0, "magnetic_order": "ferromagnetic", "net_spin_moment_μB_per_formula_unit": 1.0, "largest_atomic_spin_moment_μB": 0.62}, "structure": {"cell": {"a": 5.677, "b": 7.608, "c": 5.296}, "sites": [["Y", "4c", 0.0723, 0.25, 0.4795], ["Ti", "4a", 0, 0, 0], ["O", "4c", 0.4548, 0.25, 0.62], ["O", "8d", 0.1973, 0.5572, 0.6891]], "relaxed_in": "vdW-DF3-opt2", "starting_structure": "a measured one from the Crystallography Open Database", "before_relaxation": {"space_group": "Pnma", "cell": {"a": 5.689, "b": 7.609, "c": 5.335}, "sites": [["Y", "4c", 0.0734, 0.25, 0.4789], ["Ti", "4a", 0, 0, 0], ["O", "4c", 0.4575, 0.25, 0.6209], ["O", "8d", 0.1906, 0.5582, 0.6903]]}}, "measured": ["Measured at 293 K: a = 5.689 Å, b = 7.609 Å and c = 5.335 Å (Hester et al., Acta Crystallographica B, 1997; COD 2101923). The relaxed volume is 0.9% smaller. In the measured cell, the relaxed fractional coordinates put every atom within 0.04 Å of its measured place."], "notes_on_the_results": {"notes": ["Relaxed YTiO₃: space group Pnma, 20 atoms in the primitive cell, 11.44 Å³ per atom, 5.37 g/cm³", "Neighbours: Y has 8 O at 2.22 to 2.68 Å [1 more O at 3.24 Å]. Ti has 6 O (2 at 2.02 and 4 at 2.04 Å) [TiO₆ octahedron, angles 87 to 93°]. O1 has 2 Ti at 2.02 Å and 2 Y at 2.22 and 2.30 Å. O2 has 2 Ti at 2.04 Å (145° apart) and 3 Y (1 at 2.30, 1 at 2.50 and 1 at 2.68 Å). The shortest Y–Ti distance is 3.09 Å, Y–Y 3.74 Å and Ti–Ti 3.80 Å.", "Formation energy: −3.466 eV per atom, from hcp Y (space group P6_3/mmc), ω-Ti (space group P6/mmm; vdW-DF3-opt2 puts this form 12 meV per atom lower than hcp Ti) and O₂ molecules.", "Magnetism: undecided, since the lowest states are too close to rank with confidence. One has opposed spins and no net moment, and the results here are for another, which is ferromagnetic, with a net moment of 1.00 μB per formula unit (μ₀M = 0.204 T). The pairs that O bridges at over 140° are Ti–O–Ti at 3.80 Å (140°) and 3.88 Å (145°). The moments within atomic spheres, whose radii are about 0.4 of each atom's shortest bond and so grow with it, are Ti 0.62 μB.", "This is the lowest state found from 19 collinear starts. On the structure relaxed from parallel spins, rougher runs with fewer k-points give the states these energies in meV per Ti, by the share of Ti–Ti pairs that are opposed: parallel, 0; half at 3.80 Å, none at 3.88 Å and none at 5.30 Å, +3.2; all at 3.80 Å, none at 3.88 Å and none at 5.30 Å, +12.6; none at 3.80 Å, 1/4 at 3.88 Å and half at 5.30 Å, +25; all at 3.80 Å, all at 3.88 Å and none at 5.30 Å (0.2 μB on Ti), +61. With each relaxed and with the full k-points, the best other state of short period lies 9.8 meV per Ti higher. An order that turns over less often, as with two layers up and two down, or unevenly, as with one spin in four, lies closer to parallel spins, at +3.6 meV per Ti with the full k-points, but isn't counted as the best other state. The list leaves out further states, from +26 up.", "Band gap (vdW-DF3-opt2): none, as the valence and conduction bands overlap, by at least 0.35 eV. The density of states at the Fermi level, averaged over about 0.1 eV, is 0.29 per eV per atom. Its spin polarisation is 96%, in favour of the majority spin. It is on the verge of being a half-metal, and isn't counted as one: the minority spin has a gap of 3.85 eV, with the Fermi level within 0.05 eV of its upper edge."]}, "run_times": {"this_calculation": ["VASP, vdW-DF3-opt2 single point, 25 runs: from 69 s (20 atoms, 72 k-points, light settings) to 4.3 h (80 atoms, 16 k-points, spin-polarised, light settings) on 32 vCPUs, summing to 9.5 h.", "The learned potential PET-OMat, finite-difference Hessian to precondition DFT's relaxation, 5 runs: from 9 s (20 atoms) to 14 s (40 atoms) on 4 vCPUs, summing to 57 s.", "VASP, vdW-DF3-opt2 relaxation, 5 runs (spin-polarised): from 22 min (20 atoms, 96 k-points, 7 steps) to 6.2 h (40 atoms, 54 k-points, 9 steps) on 32 vCPUs, summing to 13 h.", "VASP, vdW-DF3-opt2 single point with band energies (20 atoms, 200 k-points, bands at 460 k-points, spin-polarised): 38 min on 32 vCPUs (AMD EPYC).", "Together these used 733 vCPU-hours."]}}